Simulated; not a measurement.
{"property": "migration barrier of a dopant or an impurity", "host": "Ta", "host_structure": "bcc", "guest": "Zr", "defect": "Zr on a site of Ta, paired with a vacancy of Ta", "definition": "The highest point of the lowest path that was found on which the guest can travel without end in at least one direction, counted from the defect's lowest form (a form is a relaxed local minimum). As for diffusion in equilibrium, the path needn't pass through that form, though a guest that starts there has to get out of it first. Only paths on which the vacancy stays within 4.7 Å of the guest's site count, so the path has any way that the vacancy needs round the guest as well as their exchange. It leaves out the energy to form the vacancy.", "method": "Plane-wave PAW DFT in our DFT code, on the host's r²SCAN lattice, with the supercell fixed and all atoms free. Forms were relaxed from many starts and joined by climbing-image elastic bands, in r²SCAN at 420 eV, in 128 sites with 2×2×2 k-points. In all it took 12 relaxations and 15 bands in r²SCAN. r²SCAN's barrier is from single points on the deciding structures, at 520 eV with 4×4×4 k-points. It has no spin polarisation. There is no zero-point, thermal, spin–orbit or added dispersion term.", "known_errors": "r²SCAN missed 10 measured activation energies of solutes in Cu and Al by 0.23 eV on average (at worst 0.56 too low). No other host was checked. The search can miss a lower form or path. A second one, with other random starts and twice the effort, moved 3 of 97 barriers by over 0.1 eV. VASP, on the same structures, came within 0.02 eV of 18 r²SCAN barriers of closed-shell defects in hosts with a gap, on average, and 0.11 at worst.", "migration_barrier_eV": {"r2SCAN": 0.88}, "r2SCAN_barrier_is_for_travel": "in all three dimensions", "highest_hop_in_which_the_guest_moves": {"top_over_the_lowest_form_eV": {"r2SCAN": 0.42}, "top_over_its_own_lower_end_in_r2SCAN_as_relaxed_eV": 0.41}, "diffusion_by_thermal_vacancies": {"about": "The activation energy is the formation energy, less the binding (positive if they attract), plus the migration barrier, all in r²SCAN.", "r2SCAN_vacancy_formation_eV": 3.05, "r2SCAN_binding_of_the_lowest_pair_eV": 0.51, "r2SCAN_activation_energy_eV": 3.41}, "directions": {"about": "These are r²SCAN's as relaxed, and those by extent count from form A. Directions and planes are in the conventional cell, and stand for their equivalents, which together may span more dimensions than one path does. All but the lowest had a lighter search, and so are upper bounds.", "r2SCAN_barriers_by_extent_of_travel_eV": {"in all three dimensions": 0.89}}, "path": {"about": "Structures and energies here are r²SCAN's as relaxed, before the final single points, and energies count from form A. A letter stands for all of a form's copies by symmetry, and a hop may be taken either way. Up to five of the lowest forms are listed, with those on the path. Other atoms than those named may lie well off their sites.", "forms": {"A": {"r2SCAN_energy_eV": 0.0, "is": "Zr 0.5 Å from a site of Ta, with a site of Ta empty 2.9 Å from its own. Nearest to the guest are 9 Ta at 2.85 to 3.06 Å and 1 Ta at 3.32 Å."}, "B": {"r2SCAN_energy_eV": 0.45, "is": "Zr on a site of Ta, with a site of Ta empty 4.7 Å from its own. Nearest to the guest are 8 Ta at 2.92 to 2.95 Å and 6 Ta at 3.28 to 3.35 Å."}, "C": {"r2SCAN_energy_eV": 0.61, "is": "Zr on a site of Ta, with a site of Ta empty 3.3 Å from its own. Nearest to the guest are 8 Ta at 2.86 to 2.95 Å and 5 Ta at 3.20 to 3.29 Å."}}, "hops": [{"hop": 1, "between": ["A", "B"], "largest_moves": "Ta by 2.5 Å and Zr by 0.5 Å", "r2SCAN_energies_along_it_eV": [0.0, 0.18, 0.65, 0.89, 0.74, 0.56, 0.45], "is_the_highest": true}, {"hop": 2, "between": ["A", "A"], "largest_moves": "Zr by 1.9 Å", "r2SCAN_energies_along_it_eV": [0.0, 0.18, 0.41, 0.3, 0.07, 0.0]}], "a_sequence_of_hops_that_repeats": [1, 1, 2], "at_the_highest_saddle": "Nearest to the guest are 11 Ta at 2.87 to 3.25 Å and 3 Ta at 3.50 to 3.53 Å."}, "r2SCAN_as_relaxed_by_sites_in_the_supercell_eV": {"128": 0.89}, "structures": {"about": "The cells are the host's r²SCAN ones. The atoms are those within 4.5 Å of the guest, in Å from it, as r²SCAN relaxed them. The saddle needn't lie beside the lowest form.", "space_group": "Im-3m (229)", "conventional_cell_ang": [[3.305, 0.0, 0.0], [0.0, 3.305, 0.0], [0.0, 0.0, 3.305]], "supercell_ang": [[0.0, 13.219, 0.0], [13.219, 0.0, 0.0], [0.0, 0.0, -13.219]], "lowest_form": ["Zr 0.00 0.00 0.00", "Ta 1.39 -2.07 -1.38", "Ta -2.07 1.39 -1.39", "Ta 1.39 1.39 2.08", "Ta -0.24 -0.24 -3.03", "Ta -0.24 3.03 0.25", "Ta 3.03 -0.24 0.24", "Ta -1.93 -1.93 -1.39", "Ta -1.93 1.39 1.93", "Ta 1.39 -1.93 1.93", "Ta -1.92 -1.92 1.92", "Ta -0.29 -3.60 0.29", "Ta -3.60 -0.29 0.29", "Ta -0.29 -0.29 3.60", "Ta 2.90 -0.21 -2.90", "Ta 2.90 2.90 0.21", "Ta -0.21 2.90 -2.90"], "highest_saddle": ["Zr 0.00 0.00 0.00", "Ta 1.51 1.47 1.95", "Ta -1.95 1.47 -1.51", "Ta 1.53 -1.94 -1.53", "Ta -1.83 1.48 1.83", "Ta 1.48 -1.88 1.83", "Ta -1.83 -1.88 -1.48", "Ta -0.15 3.09 0.15", "Ta -1.82 -1.84 1.82", "Ta 3.15 -0.20 0.25", "Ta -0.25 -0.20 -3.15", "Ta 2.24 0.72 -2.24", "Ta -0.18 -0.20 3.49", "Ta -3.49 -0.20 0.18", "Ta -0.18 -3.52 0.18", "Ta 3.03 2.98 0.08", "Ta -0.08 2.98 -3.03"]}, "warnings_in_any_run_including_those_set_aside": {"cutoff_below_recommended": "The cutoff of 420 eV is below the recommended 500 eV.", "neb_end_point": "The last end point is at least 0.445 eV higher than another geometry on the same side of the energy maximum, so the barrier from this end point is underestimated."}, "run_times": ["a stretch of the search, which is many r²SCAN relaxations and elastic bands, in our DFT code, 2 runs (127 atoms): 4,456 to 6,071 s each on 32 vCPUs (AMD EPYC).", "r²SCAN single point, at the higher cutoff and on the finer mesh, in our DFT code, 3 runs (127 atoms): 701 to 786 s each on 16 vCPUs (AMD EPYC).", "r²SCAN relaxation and single point of a cell without the pair, in our DFT code, 3 runs (127 to 128 atoms): 562 to 1,148 s each on 16 vCPUs (AMD EPYC)."]}